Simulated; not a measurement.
{"formula": "GdPoAt", "space_group": "Pmmn", "property": "effective masses", "method": {"name": "r²SCAN+rVV10 without spin–orbit coupling or phonons, as the bare bands' conductivity masses, averaged over each edge's carriers at 300 K", "program": "The DFT code and BoltzTraP2 26.3.1", "known_error": "We have no test on magnets, whose masses depend strongly on the functional."}, "notes": ["The layers lie in the ab plane.", "A carrier's mass is the harmonic mean over directions.", "The distance to the next band is the least at one k-point, among the states within 0.1 eV of the edge.", "The masses are averaged over magnetic domains.", "The moments are held in their order, which a real crystal may have lost at 300 K. Another order, even of nearly the same energy, can halve or double a heavy mass.", "The remaining notes are on the crystal's structure and ground state.", "Nearly all the compounds of At and Po from which the hull is built are copies of like elements' compounds, so a missing competing phase is likelier than usual.", "Spin–orbit coupling, left out unless a result names it, is strong in At. In our r²SCAN tests it raised four astatides' formation energies by 0.2 eV per At atom, lowered KAtF₄'s by as much, and narrowed the astatides' gaps by up to 0.9 eV.", "The ground state's band edges weren't searched for again with spin–orbit coupling, so its gap with that may be too wide. The ground state's two gaps alone don't show whether spin–orbit coupling has inverted the bands.", "Without spin–orbit coupling, the gap in r²SCAN+rVV10 of a compound of Pb, Bi or Po can be far wider than the real one, as it is in PbTe and Bi₂Te₃.", "With spin–orbit coupling a gap in r²SCAN+rVV10 is usually too narrow, unless the bands are inverted, so it needn't be nearer the real one than the gap without.", "r²SCAN+rVV10 can choose the wrong magnetic order, or give one to a crystal that really has none."], "caution": "Some of these results are doubtful; see the notes after them.", "structure": {"origin_choice": 2, "cell": {"a": 4.435, "b": 6.303, "c": 8.859}, "sites": [["Gd", "2a", 0.25, 0.25, 0.1311], ["Po", "2b", 0.25, 0.75, 0.1269], ["At", "2b", 0.25, 0.75, 0.6157]], "relaxed_in": "r²SCAN+rVV10", "starting_structure": "a guess, made by putting other elements into another crystal's structure, with its cell estimated from like compounds, by learned potentials and a fit to DFT's volumes"}, "values": {"electron_mass_mₑ": 1.2, "electron_masses_by_direction_mₑ": {"along b": 0.84, "along a": 1.2, "along c": 1.9}, "electron_mass_within_layers_mₑ": 1.0, "electron_density_of_states_mass_mₑ": 1.9, "effective_density_of_conduction_states_at_300_K_per_cm3": 6.6e+19, "distance_to_the_next_conduction_band_of_its_spin_eV": 0.0, "hole_mass_mₑ": 0.56, "hole_masses_by_direction_mₑ": {"along a": 0.26, "along b": 0.65, "along c": 38}, "hole_mass_within_layers_mₑ": 0.37, "hole_density_of_states_mass_mₑ": 1.2, "effective_density_of_valence_states_at_300_K_per_cm3": 3.4e+19, "distance_to_the_next_valence_band_of_its_spin_eV": 0.06}, "ground_state": {"method": "r²SCAN+rVV10", "program": "dft", "energy_above_hull_meV_per_atom": 5, "magnetic_order": "antiferromagnetic"}, "notes_on_the_results": {"notes": ["Spin–orbit coupling, which is left out, takes much of r²SCAN+rVV10's gap, so the real masses may be far from these, and even several times lighter.", "Two bands of one spin meet at the conduction bottom, to within 5 meV.", "The magnetic cell is twice as large as the crystal's primitive cell. That folds the bands, so the next band can be the same one, brought from another wavevector.", "The remaining notes are on the crystal's structure and ground state.", "The crystal's relaxation moved far from the starting structure."]}, "run_times": {"this_property": ["r²SCAN+rVV10 single point with band energies, 6 runs (12 atoms, 72 k-points, spin-polarised): from 55 s (bands at 40 k-points) to 9.6 min (bands at 248 k-points) on 16 vCPUs, summing to 38 min.", "BoltzTraP2, band interpolation and Boltzmann transport (12 atoms, 38 bands, 765 irreducible k-points): 41 s on 4 vCPUs (AMD EPYC).", "Together these used 10 vCPU-hours."]}}